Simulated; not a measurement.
{"formula": "Fr2Pd3NpS6", "space_group": "Fmmm", "property": "magnetic ground state among collinear orders", "method": {"name": "r²SCAN+rVV10", "program": "dft", "known_error": "On compounds of Ce, Yb and the actinides in our tests, it told rightly whether a magnet has a net moment or is an antiferromagnet in 29 of 41, and gave moments to 30 of 43 that have no magnetic order."}, "notes": ["The moments are spins alone, and a site's is that within a sphere whose radius is about 0.4 of its atom's shortest bond.", "A label such as S1 counts that element's sites, in the structure's order.", "The values with spin–orbit coupling rest on a further run, with no atom moved and the spins started along c. All the others leave it out. A small change in an actinide's spin doesn't show that the coupling matters little.", "Nearly all the compounds of Fr from which the hull is built are copies of like elements' compounds, so a missing competing phase is likelier than usual.", "A partly filled 5f shell has several states in r²SCAN, and a calculation can end in one that is up to 0.1 eV per atom above the lowest, with another gap and another ranking of the magnetic orders.", "The moments on neptunium are the spins alone, without the orbital moment, which opposes the spin and is usually as large or larger. The real moments on neptunium, and their order, may be quite different, or they may vanish.", "r²SCAN puts the filled 5f levels of neptunium too high and the empty ones too low, so the real gap may be much wider than r²SCAN's.", "With spin–orbit coupling a gap in r²SCAN+rVV10 is usually too narrow, so it needn't be nearer the real one than the gap without."], "caution": "Some of these results are doubtful; see the notes after them.", "values": {"magnetic_order": "antiferromagnetic", "kind_of_order_is_decided_in_this_method": true, "net_moment_μB_per_formula_unit": 0.0, "site_moments_μB": {"Np": [2.86, -2.86], "S1": [0.03, -0.03], "S2": [0.04, -0.04]}, "with_spin_orbit": {"sizes_of_spin_moments_μB": {"Np": 2.68}}, "without_it_on_the_same_k_points": {"sizes_of_spin_moments_μB": {"Np": 2.86}}, "list_of_orders": [{"order": "the ground state's order (spins opposed in all of the Np–Np pairs at 5.51 Å, all at 5.70 Å and all at 8.29 Å)", "energy_meV_per_magnetic_atom": -8.0}, {"order": "spins opposed in none of the Np–Np pairs at 5.51 Å, all at 5.70 Å and all at 8.29 Å", "energy_meV_per_magnetic_atom": -5.8}, {"order": "spins opposed in none of the Np–Np pairs at 5.51 Å, all at 5.70 Å and none at 8.29 Å", "energy_meV_per_magnetic_atom": -5.7}, {"order": "spins opposed in all of the Np–Np pairs at 5.51 Å, half at 5.70 Å and half at 8.29 Å", "energy_meV_per_magnetic_atom": -4.6}, {"order": "parallel spins", "energy_meV_per_magnetic_atom": 0}]}, "structure": {"cell": {"a": 9.779, "b": 15.505, "c": 16.872}, "sites": [["Fr", "8f", 0.25, 0.25, 0.25], ["Fr", "8h", 0, 0.2049, 0], ["Pd", "8g", 0.3226, 0, 0], ["Pd", "16n", 0.1613, 0, 0.1591], ["Np", "8i", 0, 0, 0.3366], ["S", "16m", 0, 0.1009, 0.2035], ["S", "32p", 0.1935, 0.1047, 0.3995]], "relaxed_in": "r²SCAN+rVV10", "starting_structure": "a guess, made by putting other elements into another crystal's structure, with its cell estimated from like compounds, by learned potentials and a fit to DFT's volumes"}, "ground_state": {"method": "r²SCAN+rVV10", "program": "dft", "energy_above_hull_meV_per_atom": 0}, "notes_on_the_results": {"notes": ["By their coarse meshes of k-points, the list's energies can be several meV off.", "Spins are opposed in all of the Np–Np pairs at 5.51 Å and in all at 5.70 Å. The spins form alternating (001) layers, 2.9 to 5.5 Å apart.", "This is the lowest state found from 11 collinear starts. The list's distances and energies, per Np, are from rougher runs with fewer k-points, on the structure relaxed from parallel spins. With the full k-points, and relaxed only where that promised a gain, this state lies 8.0 meV per Np below parallel spins. Relaxing this order promised next to no gain, so its structure is the one to which the parallel start relaxed. The list leaves out further states, from −2.8 up.", "The ground state's band edges weren't searched for again with spin–orbit coupling, so its gap with that may be too wide."]}}